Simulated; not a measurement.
{"formula": "PbTe3", "space_group": "P4/mmm", "property": "relaxed structure and formation energy", "method": {"name": "r²SCAN+rVV10", "program": "dft", "known_error": "On compounds with a large volume per atom in our tests, it missed measured formation enthalpies by 0.06 eV per atom and volumes by 1.7% on average. Its competing phases and elements may have used any of our builds. Put on one zero, their energies agreed within 0.13 meV per atom in nine of ten, but about one magnetic run in fifty ended in another state."}, "notes": ["A learned potential took the relaxation's first steps, and DFT finished it. No distortion of lower symmetry was looked for, except any that an order of spins or orbitals brings, so the crystal may be unstable against one.", "The values with spin–orbit coupling rest on a further run, with no atom moved. All the others leave it out. In our tests on four compounds of Pb, formation energies lay 0.12 eV per atom below measured enthalpies on average without the coupling, and 0.03 below with it.", "The hull is built from a list of measured and predicted phases of these elements, in the same method. Most of those were relaxed by a learned potential and then loosely by DFT, which in a few left the potential's cell as it was.", "Without spin–orbit coupling, which lowers free atoms of Tl, Pb, Bi and Po, the cohesive energy is too high.", "The states at the Fermi level are averaged over about 0.1 eV.", "A label such as Te1 counts that element's sites, in the structure's order.", "The formation energy is relative to fcc Pb and trigonal Te.", "Our list of phases has no other structure of this formula, so none was compared."], "values": {"formation_energy_eV_per_atom": -0.182, "energy_above_hull_meV_per_atom": 63, "cohesive_energy_eV_per_atom": 2.84, "band_gap_eV": 0.0, "states_at_fermi_level_per_eV_per_atom": 0.34, "unenhanced_sommerfeld_coefficient_mJ_per_K2_per_mol_of_atoms": 0.81, "density_g_per_cm3": 7.4, "volume_Å3_per_atom": 33.1, "magnetic_order": "none", "formation_energy_with_spin_orbit_eV_per_atom": -0.144, "band_gap_with_spin_orbit_eV": 0.0, "states_at_fermi_level_with_spin_orbit_per_eV_per_atom": 0.37, "dimensions_of_bonding": 3, "is_polar": false, "nearest_neighbours_Å": {"Pb–Te": 3.21, "Te–Te": 3.21}, "neighbours": {"Pb": "6 Te (4 at 3.21 and 2 at 3.22 Å) [PbTe₆ octahedron]", "Te1": "4 Te at 3.21 Å and 2 Pb at 3.22 Å", "Te2": "4 Pb at 3.21 Å and 2 Te at 3.22 Å", "Te3": "6 Te (4 at 3.21 and 2 at 3.22 Å)"}, "lowest_mixture_of_other_formulas": [{"formula": "PbTe", "space_group": "Fm-3m", "share_of_atoms": 0.5, "formation_energy_eV_per_atom": -0.489, "structure_is_from": "the Materials Project"}, {"formula": "Te", "share_of_atoms": 0.5}], "energy_above_that_mixture_meV_per_atom": 63}, "structure": {"cell": {"a": 4.534, "c": 6.442}, "sites": [["Pb", "1a", 0, 0, 0], ["Te", "1b", 0, 0, 0.5], ["Te", "1c", 0.5, 0.5, 0], ["Te", "1d", 0.5, 0.5, 0.5]], "relaxed_in": "r²SCAN+rVV10", "before_relaxation": {"source": "a calculated one from the Alexandria database", "space_group": "P4/mmm", "cell": {"a": 4.563, "c": 6.545}, "sites": [["Pb", "1a", 0, 0, 0], ["Te", "1b", 0, 0, 0.5], ["Te", "1c", 0.5, 0.5, 0], ["Te", "1d", 0.5, 0.5, 0.5]]}}, "notes_on_the_results": {"notes": ["Through its 6 Te, Pb shares edges with 4 Pb, and corners with 6 Pb (Pb–Te–Pb 180°).", "The relaxed crystal is itself among the listed phases, one from Alexandria.", "No lower state came from starting with parallel or opposed spins."]}, "run_times": {"relaxation_and_ground_state": ["The learned potential PET-MAD, first guess at the structure, which DFT may not use (4 atoms): 9 s on 4 vCPUs (Intel Xeon).", "r²SCAN+rVV10 single point, 6 runs: from 3 s (4 atoms, 256 k-points, light settings) to 13 s (8 atoms, 128 k-points, spin-polarised, light settings) on 4 vCPUs, summing to 43 s.", "r²SCAN+rVV10 single point, 2 runs (8 atoms, 128 k-points, spin-polarised, light settings): 3 to 5 s each on 16 vCPUs (AMD EPYC).", "r²SCAN+rVV10 relaxation (4 atoms, 256 k-points, 5 steps): 7 s on 4 vCPUs (AMD EPYC 9R45).", "r²SCAN+rVV10 relaxation (4 atoms, 1,694 k-points, 5 steps): 8 s on 16 vCPUs (AMD EPYC).", "r²SCAN+rVV10 single point with band energies (4 atoms, 360 k-points, bands at 160 k-points): 7 s on 4 vCPUs (AMD EPYC 9R45).", "r²SCAN+rVV10 single point with density of states (4 atoms, 1,521 k-points): 6 s on 16 vCPUs (AMD EPYC).", "r²SCAN+rVV10+SOC single point with density of states (4 atoms, 1,521 k-points): 21 s on 16 vCPUs (AMD EPYC).", "Together these used 16 vCPU-minutes."]}}